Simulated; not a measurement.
{"formula": "CaPdIn", "space_group": "P-62m", "property": "electric field gradients and quadrupole couplings", "method": {"name": "r²SCAN", "program": "our DFT code", "known_error": "In our tests on 74 crystals, 83 quadrupole couplings of various elements lay typically 10% from the measured ones, and within 25% four times in five, though small ones can be far off."}, "notes": ["The gradients are for atoms at rest. Vzz is the tensor's principal value of largest size. A coupling is the size of eQVzz/h, for the isotope's tabulated quadrupole moment Q (Stone, IAEA, INDC(NDS)-0833, 2021). A site's number counts its element's sites in the structure's order.", "Spin–orbit coupling is left out, which can move the gradients at and beside In. In our tests it moved some heavy elements' by next to nothing, and Bi's in Bi₂Se₃ by over half."], "caution": "Some of these results are doubtful; see the notes after them.", "structure": {"cell": {"a": 7.533, "c": 4.124}, "sites": [["Ca", "3f", 0.4085, 0, 0], ["Pd", "1a", 0, 0, 0], ["Pd", "2d", "1/3", "2/3", 0.5], ["In", "3g", 0.7462, 0, 0.5]], "relaxed_in": "r²SCAN", "starting_structure": "a calculated one from the Alexandria database"}, "values": {"sites": {"Ca": {"Vzz_1e21_V_per_m2": -0.73, "asymmetry": 0.49, "isotope": "43Ca", "quadrupole_coupling_size_MHz": 0.716, "highest_NQR_line_MHz": 0.15}, "Pd1": {"Vzz_1e21_V_per_m2": 1.57, "asymmetry": 0.0, "isotope": "105Pd", "quadrupole_coupling_size_MHz": 25.0, "highest_NQR_line_MHz": 7.5}, "Pd2": {"Vzz_1e21_V_per_m2": 11.1, "asymmetry": 0.0, "isotope": "105Pd", "quadrupole_coupling_size_MHz": 178, "highest_NQR_line_MHz": 53.3}, "In": {"Vzz_1e21_V_per_m2": -2.02, "asymmetry": 0.19, "Vzz_axis": "at right angles to c", "isotope": "115In", "quadrupole_coupling_size_MHz": 37.7, "highest_NQR_line_MHz": 6.26}}}, "ground_state": {"method": "r²SCAN", "program": "our DFT code", "energy_above_hull_meV_per_atom": 23, "magnetic_order": "none"}, "notes_on_the_results": {"notes": ["At In, a coarser mesh of k-points changes the gradient by 8%.", "By Löwdin's projections, In's p orbital along the axis of Vzz holds 0.74 electrons, and the two across it 0.77 each on average. These counts move charge from anions to cations, so they compare only between sites with like neighbours, and to about 0.03 electron. In our tests an imbalance of under 0.2 electron followed the gradient poorly.", "The gradient at Pd1 and Pd2 is what is left of large parts that cancel. In our repeats of gradients over 0.3 × 10²¹ V/m² that passed our other checks, our DFT code's and VASP's sizes differed by over a quarter at 3 of 36 sites of Pd and 12 of 55 of Pt.", "At Ca, Pd1 and Pd2, a coarser mesh of k-points may change the gradient by up to a quarter, or by 0.04 × 10²¹ V/m² where it is small.", "The remaining notes are on the crystal's structure and ground state.", "The crystal lies 23 meV per atom above another structure of this formula, one from the Materials Project in space group Pnma."]}, "run_times": {"this_property": ["Our DFT code, r²SCAN single point with electric field gradients (9 atoms, 2,420 k-points): 20 s on 16 vCPUs (AMD EPYC).", "Our DFT code, r²SCAN single point with electric field gradients (9 atoms, 1,296 k-points): 40 s on 4 vCPUs (AMD EPYC).", "Our DFT code, r²SCAN single point (9 atoms, 588 k-points): 30 s on 4 vCPUs (AMD EPYC).", "Together these used 10 vCPU-minutes."]}}